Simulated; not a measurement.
{"formula": "K2YNpSe4", "space_group": "P2/m", "property": "magnetic ground state among collinear orders", "method": {"name": "r²SCAN+rVV10", "program": "dft", "known_error": "On compounds of Ce, Yb and the actinides in our tests, it told rightly whether a magnet has a net moment or is an antiferromagnet in 29 of 41, and gave moments to 30 of 43 that have no magnetic order."}, "notes": ["The moments are spins alone, and a site's is that within a sphere whose radius is about 0.4 of its atom's shortest bond.", "The values with spin–orbit coupling rest on a further run, with no atom moved and the spins started along c. All the others leave it out. A small change in an actinide's spin doesn't show that the coupling matters little.", "A partly filled 5f shell has several states in r²SCAN, and a calculation can end in one that is up to 0.1 eV per atom above the lowest, with another gap and another ranking of the magnetic orders.", "The moments on neptunium are the spins alone, without the orbital moment, which opposes the spin and is usually as large or larger. The real moments on neptunium, and their order, may be quite different, or they may vanish.", "r²SCAN puts the filled 5f levels of neptunium too high and the empty ones too low, so the real gap may be much wider than r²SCAN's.", "With spin–orbit coupling a gap in r²SCAN+rVV10 is usually too narrow, so it needn't be nearer the real one than the gap without."], "caution": "Some of these results are doubtful; see the notes after them.", "structure": {"cell": {"a": 7.346, "b": 4.241, "c": 7.948, "beta": 107.98}, "sites": [["K", "1a", 0, 0, 0], ["K", "1e", 0.5, 0.5, 0], ["Y", "1f", 0, 0.5, 0.5], ["Np", "1g", 0.5, 0, 0.5], ["Se", "2m", 0.2307, 0, 0.7093], ["Se", "2n", 0.257, 0.5, 0.2885]], "relaxed_in": "r²SCAN+rVV10", "starting_structure": "a calculated one from the Alexandria database"}, "values": {"magnetic_order": "ferromagnetic", "kind_of_order_is_decided_in_this_method": false, "net_moment_μB_per_formula_unit": 4.0, "magnetisation_T": 0.2, "site_moments_μB": {"Np": 3.73}, "with_spin_orbit": {"sizes_of_spin_moments_μB": {"Np": 3.59}, "net_spin_moment_μB_per_formula_unit": 3.88}, "without_it_on_the_same_k_points": {"sizes_of_spin_moments_μB": {"Np": 3.74}, "net_spin_moment_μB_per_formula_unit": 4.0}, "list_of_orders": [{"order": "parallel spins", "energy_meV_per_magnetic_atom": 0}, {"order": "spins opposed in half of the Np–Np pairs at 4.24 Å, half at 7.35 Å and none at 7.95 Å", "energy_meV_per_magnetic_atom": 0.1}, {"order": "spins opposed in none of the Np–Np pairs at 4.24 Å, all at 7.35 Å and all at 7.95 Å", "energy_meV_per_magnetic_atom": 0.4}, {"order": "spins opposed in none of the Np–Np pairs at 4.24 Å, none at 7.35 Å and all at 7.95 Å", "energy_meV_per_magnetic_atom": 0.7}, {"order": "spins opposed in all of the Np–Np pairs at 4.24 Å, none at 7.35 Å and all at 7.95 Å", "energy_meV_per_magnetic_atom": 2.5}]}, "ground_state": {"method": "r²SCAN+rVV10", "program": "dft", "energy_above_hull_meV_per_atom": 3}, "notes_on_the_results": {"notes": ["By their coarse meshes of k-points, the list's energies can be several meV off.", "The magnetic order is undecided, since the lowest states are too close to rank with confidence. One of them has opposed spins and no net moment, and the values are for another.", "This is the lowest state found from nine collinear starts. The list's distances and energies, per Np, are from rougher runs with fewer k-points, on the structure relaxed from parallel spins. With the full k-points, and relaxed only where that promised a gain, the best other state lies 0.1 meV per Np higher. The gap depends on the order: in r²SCAN+rVV10 and on the same k-points, another state, with opposed spins and no net moment, has a gap that is 0.36 eV wider. In the rougher runs, an opposed order at +3.9 meV per Np has a gap in r²SCAN+rVV10 that is 0.47 eV wider than parallel spins'. The list leaves out further states, from +1.2 up.", "A run with spin–orbit coupling can settle in several states, so it was started both afresh and from the saved density of a run without the coupling. The start from the density gives the values with the coupling, since it ended 174 meV per Np atom below the fresh start, which had a gap of 0.14 eV. These starts can't rule out a still lower state. Each run that read the density was on the DFT code, and its time includes a repeat of the run that saved it."]}}